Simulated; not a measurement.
{"formula": "Cs2MnTiS4", "space_group": "Fddd", "property": "refractive index and optical absorption", "method": {"name": "r²SCAN+rVV10 by independent particles, moved to HSE06's gap, without excitons, local fields, phonons or spin–orbit coupling", "program": "dft", "known_error": "We have no test on magnets, and in our tests on 54 other crystals with direct gaps over 1.2 eV, it missed the refractive index measured below the gap by 3% on average."}, "notes": ["In a magnet one shift for all transitions is crude, and those within an ion's own shell, which colour many such crystals, are missing.", "The onsets share the error of HSE06's gap. In our tests on 44 magnetic insulators of 3d metals, HSE06 missed the measured gap, mostly an edge of absorption, by 0.7 eV on average, and was usually too wide.", "Coordinates of k are in the reciprocal axes of the conventional cell.", "The remaining notes are on the crystal's structure and ground state.", "Without a U, the gap in r²SCAN+rVV10 of a compound with moments on an open d shell can be several times too narrow.", "r²SCAN+rVV10 can choose the wrong magnetic order, or give one to a crystal that really has none."], "caution": "Some of these results are doubtful; see the notes after them.", "structure": {"origin_choice": 2, "cell": {"a": 5.867, "b": 13.774, "c": 24.383}, "sites": [["Cs", "16g", 0.125, 0.125, 0.3006], ["Mn", "8a", 0.125, 0.125, 0.125], ["Ti", "8b", 0.125, 0.125, 0.625], ["S", "32h", 0.1118, 0.281, 0.8239]], "relaxed_in": "r²SCAN+rVV10", "starting_structure": "a calculated one from the Alexandria database"}, "values": {"refractive_index_at_long_wavelengths": 2.04, "electronic_permittivity": 4.18, "refractive_index_at_589_nm": 2.15, "refractive_index_at_589_nm_by_polarisation": {"along a": 2.3, "along b": 2.08, "along c": 2.05}, "birefringence_at_long_wavelengths": 0.204, "birefringence_at_589_nm": 0.246, "abbe_number": null, "onset_of_direct_absorption_at_1_per_μm_eV": 2.79, "onset_above_band_gap_eV": 0.51, "onset_of_direct_absorption_at_10_per_μm_eV": 3.6, "direct_absorption_at_589_nm_per_μm": 0, "efficiency_of_an_ideal_solar_cell_0.5_μm_thick_by_direct_absorption_percent": 4.3}, "ground_state": {"method": "r²SCAN+rVV10", "program": "dft", "energy_above_hull_meV_per_atom": 10, "magnetic_order": "antiferromagnetic"}, "notes_on_the_results": {"notes": ["Every transition is moved up by 1.12 eV, which makes the least direct gap 2.78 eV, as in HSE06. The band gap in HSE06 is 2.28 eV, and without phonons nothing is absorbed between the two.", "The transition across r²SCAN+rVV10's least direct gap, at a point near k = (0.29, 0, 0), is weak: its Kane energy 2|p|²/m is 0.06 eV, as a mean over polarisations (0.00 along a, 0.08 along b and 0.10 along c). The first transition at that point whose mean Kane energy is 1 eV or more lies 2.31 eV higher.", "Some polarisation reaches 1 per μm at 2.78 eV, and at 3.47 eV all of them do, a spread of 0.68 eV. By axis, it is first reached at 3.47 eV along a, 2.78 eV along b and 2.78 eV along c. In between, the strongest absorption falls back to 0.34 per μm, at 3.27 eV.", "Up to 10 eV, the mean ε₂, smoothed by 0.1 eV, has 6 peaks, of which the lowest in energy and the most prominent are 3.9 at 4.1 eV, 4.5 at 5.3 eV, 4.5 at 6.2 eV and 3.8 at 7.3 eV.", "The mean index rises by 0.0980 from 656 to 486 nm, for an Abbe number of 11.7, which doesn't count, since with phonons the crystal would absorb some of that light across its indirect gap.", "Sunlight (AM1.5G) offers 9.3 mA/cm² above the band gap of 2.28 eV, of which a film 500 nm thick on a mirror, with no reflection at its front, absorbs 2.4 by direct transitions. With only the radiative loss of a perfect absorber with that gap, a film's efficiency would be 4.3%. With so indirect a gap a real film also absorbs with a phonon's help, as silicon does, and could be far more efficient."]}, "run_times": {"this_property": ["HSE06 single point with band energies (16 atoms, 24 k-points, bands at 2 k-points, spin-polarised): 88 s on 16 vCPUs (Intel Xeon).", "r²SCAN+rVV10 single point with independent-particle optics (16 atoms, 80 k-points, 40-point k-mesh for the optics, 175 bands, k·p interpolation between the k-points, spin-polarised): 47 s on 16 vCPUs (AMD EPYC).", "r²SCAN+rVV10 single point with independent-particle optics (16 atoms, 80 k-points, 1 k-point for the optics, 51 empty bands, spin-polarised): 2.0 min on 16 vCPUs (Intel Xeon).", "Together these used 67 vCPU-minutes."]}}